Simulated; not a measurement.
{"formula": "NaVO2F2", "space_group": "P2_1", "property": "infrared spectrum", "method": {"name": "r²SCAN, from the harmonic vibrations at Γ and the Born charges", "program": "dft", "known_error": "In our tests of r²SCAN on 200 measured infrared and Raman lines of 41 crystals, half of the frequencies were within 1.6% and nine in ten within 7%, soft ones worst, but no intensity was compared with a measurement."}, "notes": ["By symmetry, the optical modes are 17A + 16B, seen in both Raman and infrared spectra.", "Only a few kinds of bond are examined in naming a mode's motion, so it may also stretch others.", "The lines are at their harmonic, transverse frequencies. Stability away from Γ wasn't calculated. Intensities are areas, averaged over directions and for a mole of the formula as it's written. A relative one has the largest as 100. Brackets give the direction of the field that is absorbed. Only the main shares of the kinetic energy are given.", "The remaining notes are on the crystal's structure and ground state.", "In a chromate or an alkali metal's vanadate, the gap in r²SCAN can be too wide, as four were by 15 to 23% in our tests."], "values": {"infrared_active_lines": 33, "strongest_line_cm-1": 583, "its_intensity_km_per_mol": 1866, "total_intensity_km_per_mol": 4851, "highest_polar_longitudinal_frequency_cm-1": 1095, "lines": [{"frequency_cm-1": 74, "symmetry": "A (∥ b)", "relative_intensity": 0, "raman_active": true, "kinetic_energy": "V 30%, F 29%, O 23%"}, {"frequency_cm-1": 105, "symmetry": "A (∥ b)", "relative_intensity": 2, "raman_active": true, "kinetic_energy": "V 31%, O 27%, F 22%"}, {"frequency_cm-1": 110, "symmetry": "B (⊥ b)", "relative_intensity": 0, "raman_active": true, "kinetic_energy": "V 39%, O 23%, Na 19%"}, {"frequency_cm-1": 125, "symmetry": "B (⊥ b)", "relative_intensity": 0, "raman_active": true, "kinetic_energy": "F 53%, O 30%, Na 15%"}, {"frequency_cm-1": 130, "symmetry": "A (∥ b)", "relative_intensity": 6, "raman_active": true, "kinetic_energy": "Na 35%, O 25%, F 21%"}, {"frequency_cm-1": 137, "symmetry": "A (∥ b)", "relative_intensity": 0, "raman_active": true, "kinetic_energy": "F 48%, V 25%, O 15%"}, {"frequency_cm-1": 141, "symmetry": "B (⊥ b)", "relative_intensity": 0, "raman_active": true, "kinetic_energy": "Na 37%, O 26%, F 22%"}, {"frequency_cm-1": 179, "symmetry": "B (⊥ b)", "relative_intensity": 7, "raman_active": true, "kinetic_energy": "Na 72%, O 16%"}, {"frequency_cm-1": 182, "symmetry": "A (∥ b)", "relative_intensity": 0, "raman_active": true, "kinetic_energy": "Na 53%, O 19%, F 17%"}, {"frequency_cm-1": 205, "symmetry": "B (⊥ b)", "relative_intensity": 3, "raman_active": true, "kinetic_energy": "Na 62%, O 19%"}, {"frequency_cm-1": 225, "symmetry": "A (∥ b)", "relative_intensity": 0, "raman_active": true, "kinetic_energy": "Na 77%, F 15%"}, {"frequency_cm-1": 231, "symmetry": "A (∥ b)", "relative_intensity": 0, "raman_active": true, "kinetic_energy": "F 51%, O 25%, Na 19%"}, {"frequency_cm-1": 237, "symmetry": "B (⊥ b)", "relative_intensity": 0, "raman_active": true, "kinetic_energy": "F 53%, Na 24%, O 17%"}, {"frequency_cm-1": 237, "symmetry": "A (∥ b)", "relative_intensity": 13, "raman_active": true, "kinetic_energy": "F 58%, Na 30%"}, {"frequency_cm-1": 247, "symmetry": "B (⊥ b)", "relative_intensity": 1, "raman_active": true, "kinetic_energy": "F 78%"}, {"frequency_cm-1": 275, "symmetry": "B (⊥ b)", "relative_intensity": 0, "raman_active": true, "kinetic_energy": "F 67%, Na 17%"}, {"frequency_cm-1": 276, "symmetry": "A (∥ b)", "relative_intensity": 0, "raman_active": true, "kinetic_energy": "F 80%"}, {"frequency_cm-1": 303, "symmetry": "A (∥ b)", "relative_intensity": 14, "raman_active": true, "kinetic_energy": "O 59%, F 22%, V 16%"}, {"frequency_cm-1": 305, "symmetry": "A (∥ b)", "relative_intensity": 12, "raman_active": true, "kinetic_energy": "O 56%, F 25%"}, {"frequency_cm-1": 307, "symmetry": "B (⊥ b)", "relative_intensity": 0, "raman_active": true, "kinetic_energy": "O 39%, V 31%, F 25%"}, {"frequency_cm-1": 327, "symmetry": "B (⊥ b)", "relative_intensity": 0, "raman_active": true, "kinetic_energy": "O 56%, F 40%"}, {"frequency_cm-1": 378, "symmetry": "B (⊥ b)", "relative_intensity": 5, "raman_active": true, "kinetic_energy": "O 59%, F 23%, V 17%"}, {"frequency_cm-1": 385, "symmetry": "A (∥ b)", "relative_intensity": 0, "raman_active": true, "kinetic_energy": "O 62%, V 19%, F 15%"}, {"frequency_cm-1": 413, "symmetry": "B (⊥ b)", "relative_intensity": 0, "raman_active": true, "kinetic_energy": "O 69%, V 16%"}, {"frequency_cm-1": 444, "symmetry": "A (∥ b)", "relative_intensity": 13, "raman_active": true, "kinetic_energy": "O 78%"}, {"frequency_cm-1": 492, "symmetry": "B (⊥ b)", "relative_intensity": 13, "raman_active": true, "kinetic_energy": "F 62%, V 26%"}, {"frequency_cm-1": 512, "symmetry": "A (∥ b)", "relative_intensity": 6, "raman_active": true, "kinetic_energy": "F 69%, V 25%"}, {"frequency_cm-1": 552, "symmetry": "A (∥ b)", "relative_intensity": 15, "raman_active": true, "kinetic_energy": "F 76%, V 18%"}, {"frequency_cm-1": 570, "symmetry": "B (⊥ b)", "relative_intensity": 13, "raman_active": true, "kinetic_energy": "F 70%, V 23%"}, {"frequency_cm-1": 583, "symmetry": "A (∥ b)", "relative_intensity": 100, "raman_active": true, "kinetic_energy": "O 77%", "motion": "stretches V–O"}, {"frequency_cm-1": 635, "symmetry": "B (⊥ b)", "relative_intensity": 4, "raman_active": true, "kinetic_energy": "O 88%", "motion": "stretches V–O"}, {"frequency_cm-1": 1035, "symmetry": "B (⊥ b)", "relative_intensity": 27, "raman_active": true, "kinetic_energy": "O 77%, V 23%", "motion": "stretches V–O"}, {"frequency_cm-1": 1074, "symmetry": "A (∥ b)", "relative_intensity": 0, "raman_active": true, "kinetic_energy": "O 74%, V 25%", "motion": "stretches V–O"}]}, "structure": {"cell": {"a": 6.38, "b": 3.532, "c": 7.151, "beta": 109.55}, "sites": [["Na", "2a", 0.1294, 0, 0.2143], ["V", "2a", 0.3638, 0.0394, 0.7854], ["O", "2a", 0.2162, 0.0427, 0.5582], ["O", "2a", 0.4065, 0.5116, 0.8598], ["F", "2a", 0.1237, 0.9988, 0.8873], ["F", "2a", 0.3587, 0.4985, 0.2423]], "relaxed_in": "r²SCAN", "starting_structure": "a measured one from the Crystallography Open Database"}, "ground_state": {"method": "r²SCAN", "program": "dft", "energy_above_hull_meV_per_atom": 0, "magnetic_order": "none"}, "notes_on_the_results": {"notes": ["The Born charges, as means over directions and each element's atoms, are 1.21 for Na, 4.81 for V, −1.87 for O and −1.14 for F. A line's dipole needn't follow from the mean Born charges, since their principal values run from 3.36 to 7.53 for V, from −5.98 to −0.52 for O and from −1.80 to −0.58 for F."]}, "run_times": {"this_property": ["r²SCAN DFPT Γ-point phonons, permittivity and Born charges with their ground state (12 atoms, 60 k-points, further k-points of its own for the field's response): 30 s on 16 vCPUs (AMD EPYC)."]}}